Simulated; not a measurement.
{"material": "amorphous SiO₂/largely crystalline HfO₂ with an oxide layer of 75% Dy and 25% La", "family": "dipole layers between amorphous silica and largely crystalline hafnia", "design": {"dopant": "La", "codopant": "Dy", "share": 75}, "added_cations_1e14_per_cm2": {"Dy": 5.44, "La": 1.81}, "method": "Learned potentials made this structure. NEP89 quenched the two films, and PET-MAD relaxed them, and then, with every mass set to 25 u, melted the middle of the stack at 5000 K, held it at 3200 K for 4.5 ps, cooled it to 1400 K in 9 ps and then to 100 K, and relaxed it. r²SCAN in our DFT code at 500 eV (PAW, Γ point, dipole correction) then relaxed it for up to 12 steps, towards 0.12 eV/Å. Atoms tagged 0 stayed where the potentials put them, and those tagged 2 moved as one body. The undoped stacks' and crystalline oxides' values were calculated beforehand in our DFT code, with the same PAW files. A threshold shift is the vacuum step of a blank, which is the same stack with a layer of HfO₂, less this stack's. The learned potential is poor for open 4f shells, so it melted Y in place of Dy, and only the DFT relaxation tells the two apart. There Dy is trivalent, with its 4f electrons held in the core, so their levels are left out of the gap.", "check_against_measurements": "This method missed its check: for six elements, differences between mean shifts were 0.32 V off, where 0.25 was allowed and predicting no change gives 0.44. That supports a large change's direction, and not its size. The other quantities are unchecked. Measured with Dy alone, in other stacks: about −0.25 V from a 1 nm cap, of which an unknown share reached the interface (Van Elshocht et al., Journal of Vacuum Science and Technology B 27, 209, 2009).", "limits": "There is no silicon channel, gate metal or fixed charge, and the layer was put at the interface by hand. The potentials have no explicit long-range electrostatics. PET-MAD's energies favour large dipoles more than r²SCAN's do, so it probably exaggerates differences between layers. The slab's free faces can set its gap. The melt's height is fixed by an assumed volume for each oxide, which the added thickness mostly repeats.", "note": "This is one small glass. Its step scatters from glass to glass by 0.6 to 1.2 V, depending on the layer, so only the mean of many is a prediction. A state's shares are as our DFT code divides it among the atoms, and another division would give other shares.", "caution": "Some of these results are doubtful; see the notes after them.", "zero_of_the_shifts": "The blank only adds HfO₂ to HfO₂, which should shift nothing, yet its vacuum step lies 0.26 ± 0.05 V from that of the stack with no layer, for an unknown cause. So the zero of these shifts is unsure by about that much, and those from the blank were mostly more negative than the measured ones.", "threshold_shift_of_all_cells_V": {"mean": -0.403, "standard_error": 0.076, "cells": 128, "mean_from_the_stack_with_no_layer": -0.138}, "r2SCAN": {"vacuum_step_hafnia_less_silica_eV": -0.003, "slab_gap_eV": 3.947, "highest_filled_state_shares": {"O": 0.95, "Si": 0.0, "Hf": 0.05, "La": 0.0, "Dy": 0.0}, "lowest_empty_state_shares": {"O": 0.62, "Si": 0.21, "Hf": 0.02, "La": 0.03, "Dy": 0.11}, "threshold_shift_V": -1.615, "largest_force_left_eV_per_angstrom": 0.091, "dopants": {"Dy": {"effective_coordination_number": 5.02, "oxygen_bond_angstrom": 2.246, "share_of_its_oxygens_on_Si": 0.61, "share_of_its_oxygens_on_Hf": 0.26}, "La": {"effective_coordination_number": 5.69, "oxygen_bond_angstrom": 2.424, "share_of_its_oxygens_on_Si": 0.38, "share_of_its_oxygens_on_Hf": 0.62}}, "Si_O_Si_bridges": 43, "oxygens_on_one_Si": 10, "O_O_bonds": 0}, "structure_from_the_learned_potentials": {"cell_angstrom": [10.5, 10.5, 30.0], "elements": "O O O O O O Si Si O Si Si O Si Si O O O Si O O O O O Si O Si O O O O O O Si O O Si Si Si O Si O O O O Si O O O Si O O Si Si Si O Si O O O Si O Si O O O Si O O O Si O O O Hf O Hf O O Hf O O O O O Hf Hf O O O O O O Hf O Hf O O O O Hf O O O O O O Hf Hf Hf Hf O O Hf O O O Hf Hf O O O Hf O O O Hf Hf Hf O Hf O O O Hf Hf O O Hf O O O O O Hf O La O Dy Dy Dy O O O O La O O Dy O Dy O O O Dy", "tags": "01001011010111000000111110000110010111011001010100001110001000111111111121122112221212221211211211112221111212112222212221212222212112111211211111111111111111111111", "positions_angstrom": [[6.141, 8.973, 7.741], [1.343, 5.246, 14.484], [9.391, 1.949, 9.501], [10.166, 5.298, 6.695], [0.783, 7.765, 10.322], [6.963, 2.756, 8.854], [8.337, 3.188, 9.605], [5.25, 0.328, 13.172], [1.742, 6.793, 5.923], [4.162, 8.821, 10.981], [8.683, 5.002, 7.301], [1.15, 2.98, 16.014], [8.4, 3.955, 14.436], [7.228, 9.341, 15.12], [5.403, 3.307, 6.896], [3.148, 7.397, 8.1], [1.824, 9.548, 8.424], [3.17, 6.574, 6.695], [3.683, 3.306, 8.874], [4.172, 9.455, 9.49], [4.994, 9.766, 11.98], [9.222, 5.228, 13.65], [0.234, 9.219, 12.678], [3.936, 3.46, 10.526], [4.877, 7.395, 10.791], [0.199, 6.823, 6.446], [8.494, 9.266, 7.017], [4.538, 7.1, 5.967], [6.724, 8.22, 5.446], [5.396, 3.028, 11.121], [6.423, 1.358, 12.724], [7.877, 6.436, 7.08], [0.592, 8.653, 9.011], [2.899, 2.666, 11.468], [10.077, 9.801, 9.495], [2.968, 2.494, 13.11], [1.133, 8.141, 11.836], [9.033, 0.408, 9.992], [7.638, 0.006, 9.255], [9.046, 9.501, 12.674], [9.438, 2.718, 14.535], [3.407, 5.007, 6.947], [8.854, 4.558, 8.875], [0.943, 6.683, 12.559], [5.357, 8.448, 6.384], [0.725, 0.647, 15.317], [4.016, 9.436, 6.726], [3.108, 9.535, 16.912], [8.147, 7.855, 6.235], [7.968, 3.675, 6.616], [6.979, 1.038, 6.908], [7.304, 10.127, 7.729], [6.693, 2.829, 12.068], [5.264, 5.874, 10.345], [3.864, 1.139, 13.517], [4.506, 4.257, 7.862], [0.11, 7.644, 7.847], [5.345, 5.358, 8.776], [8.896, 0.249, 11.613], [3.329, 9.028, 8.175], [9.567, 7.525, 5.467], [6.842, 2.643, 7.244], [8.01, 3.139, 11.194], [7.05, 9.505, 16.722], [2.718, 8.54, 11.734], [0.479, 2.165, 14.813], [3.9, 5.068, 10.908], [8.314, 8.177, 12.208], [6.627, 5.584, 11.085], [0.141, 6.106, 13.902], [2.921, 8.09, 14.511], [7.073, 3.707, 13.435], [10.411, 3.584, 24.552], [3.406, 9.293, 19.126], [1.655, 0.266, 18.828], [10.409, 10.275, 23.027], [5.16, 9.156, 22.74], [6.884, 5.336, 20.954], [5.156, 6.709, 20.356], [5.159, 6.434, 22.54], [5.16, 3.905, 22.73], [6.907, 3.585, 24.55], [3.421, 2.535, 20.581], [8.659, 9.16, 22.734], [5.194, 1.395, 20.434], [6.909, 5.023, 23.02], [10.412, 6.391, 24.492], [10.407, 1.141, 24.504], [6.967, 2.565, 20.824], [1.658, 9.155, 22.735], [6.8, 7.901, 20.491], [3.488, 5.274, 20.897], [1.658, 7.682, 24.124], [3.4, 0.019, 20.845], [3.592, 4.029, 19.195], [8.66, 3.91, 22.738], [8.655, 0.087, 18.905], [10.345, 7.795, 20.544], [5.334, 2.806, 18.931], [6.875, 9.413, 18.961], [5.167, 1.184, 22.543], [8.659, 6.437, 22.538], [3.406, 8.831, 24.554], [6.88, 0.031, 20.789], [1.692, 8.204, 18.979], [3.684, 3.588, 17.04], [6.924, 4.001, 19.415], [1.659, 2.436, 24.129], [8.563, 6.786, 20.444], [5.159, 7.684, 24.127], [10.458, 5.292, 20.726], [2.133, 5.517, 18.792], [10.412, 5.021, 23.021], [3.41, 6.388, 24.496], [1.664, 6.432, 22.538], [10.408, 8.832, 24.551], [3.409, 10.269, 23.026], [10.365, 9.25, 19.067], [6.909, 6.391, 24.495], [6.91, 8.833, 24.553], [8.66, 1.19, 22.543], [1.609, 1.5, 20.447], [1.661, 3.903, 22.734], [5.784, 9.999, 14.492], [3.411, 3.582, 24.551], [3.41, 5.021, 23.021], [8.658, 7.687, 24.122], [5.161, 2.437, 24.125], [3.412, 1.14, 24.495], [8.697, 1.423, 20.415], [1.655, 1.183, 22.546], [3.497, 7.826, 20.612], [8.41, 5.46, 18.932], [6.91, 10.275, 23.028], [10.294, 4.103, 19.079], [10.438, 0.047, 20.857], [5.288, 5.308, 18.893], [8.66, 2.437, 24.129], [5.112, 0.118, 18.848], [10.384, 5.145, 17.32], [6.914, 1.142, 24.503], [10.402, 2.577, 20.614], [8.622, 2.929, 18.871], [1.718, 6.718, 20.374], [8.54, 8.079, 18.794], [2.602, 1.449, 17.005], [1.399, 2.319, 13.468], [7.223, 6.482, 12.945], [1.94, 4.952, 16.612], [4.536, 8.147, 16.053], [10.381, 8.691, 17.12], [5.071, 8.087, 18.494], [8.488, 9.918, 14.194], [7.099, 7.728, 14.938], [8.851, 6.825, 16.831], [3.691, 3.72, 13.886], [10.218, 7.328, 14.825], [3.227, 6.172, 13.533], [1.638, 2.98, 18.785], [5.205, 4.475, 15.432], [3.831, 6.053, 15.939], [7.609, 4.565, 15.698], [5.318, 5.974, 13.796], [1.143, 9.036, 15.442]]}, "structure_after_r2SCAN": {"cell_angstrom": [10.5, 10.5, 30.0], "elements": "O O O O O O Si Si O Si Si O Si Si O O O Si O O O O O Si O Si O O O O O O Si O O Si Si Si O Si O O O O Si O O O Si O O Si Si Si O Si O O O Si O Si O O O Si O O O Si O O O Hf O Hf O O Hf O O O O O Hf Hf O O O O O O Hf O Hf O O O O Hf O O O O O O Hf Hf Hf Hf O O Hf O O O Hf Hf O O O Hf O O O Hf Hf Hf O Hf O O O Hf Hf O O Hf O O O O O Hf O La O Dy Dy Dy O O O O La O O Dy O Dy O O O Dy", "tags": "01001011010111000000111110000110010111011001010100001110001000111111111121122112221212221211211211112221111212112222212221212222212112111211211111111111111111111111", "positions_angstrom": [[6.141, 8.973, 7.741], [1.469, 5.081, 14.305], [9.391, 1.949, 9.501], [10.166, 5.298, 6.695], [0.801, 7.722, 10.274], [6.963, 2.756, 8.854], [8.342, 3.186, 9.604], [5.306, 0.26, 13.127], [1.742, 6.793, 5.923], [4.196, 8.787, 10.96], [8.683, 5.002, 7.301], [1.235, 2.817, 15.903], [8.512, 3.866, 14.355], [7.32, 9.29, 15.027], [5.403, 3.307, 6.896], [3.148, 7.397, 8.1], [1.824, 9.548, 8.424], [3.17, 6.574, 6.695], [3.683, 3.306, 8.874], [4.172, 9.455, 9.49], [5.074, 9.709, 11.93], [9.336, 5.103, 13.52], [0.288, 9.143, 12.62], [3.99, 3.411, 10.513], [4.881, 7.351, 10.765], [0.199, 6.823, 6.446], [8.494, 9.266, 7.017], [4.538, 7.1, 5.967], [6.724, 8.22, 5.446], [5.457, 2.984, 11.08], [6.464, 1.303, 12.681], [7.877, 6.436, 7.08], [0.592, 8.653, 9.011], [2.963, 2.56, 11.398], [10.077, 9.801, 9.495], [3.034, 2.399, 13.038], [1.19, 8.072, 11.783], [9.041, 0.409, 9.989], [7.638, 0.006, 9.255], [9.113, 9.444, 12.601], [9.506, 2.598, 14.439], [3.407, 5.007, 6.947], [8.854, 4.558, 8.875], [1.04, 6.582, 12.428], [5.357, 8.448, 6.384], [0.8, 0.495, 15.128], [4.016, 9.436, 6.726], [3.243, 9.395, 16.678], [8.147, 7.855, 6.235], [7.968, 3.675, 6.616], [6.979, 1.038, 6.908], [7.304, 10.127, 7.729], [6.73, 2.776, 12.051], [5.312, 5.844, 10.351], [3.903, 1.036, 13.471], [4.506, 4.257, 7.862], [0.11, 7.644, 7.847], [5.345, 5.358, 8.776], [8.945, 0.242, 11.602], [3.329, 9.028, 8.175], [9.567, 7.525, 5.467], [6.842, 2.643, 7.244], [8.041, 3.132, 11.188], [7.225, 9.488, 16.609], [2.74, 8.552, 11.654], [0.546, 2.026, 14.7], [3.967, 5.012, 10.939], [8.378, 8.135, 12.103], [6.699, 5.568, 11.032], [0.27, 5.966, 13.765], [3.06, 7.93, 14.32], [7.125, 3.632, 13.42], [10.615, 3.482, 24.316], [3.59, 9.177, 18.922], [1.859, 0.178, 18.607], [10.613, 10.172, 22.79], [5.364, 9.054, 22.503], [7.068, 5.231, 20.711], [5.344, 6.597, 20.109], [5.363, 6.332, 22.304], [5.364, 3.802, 22.494], [7.111, 3.483, 24.313], [3.61, 2.437, 20.366], [8.863, 9.057, 22.497], [5.374, 1.292, 20.21], [7.113, 4.921, 22.784], [10.616, 6.288, 24.255], [10.611, 1.039, 24.267], [7.156, 2.468, 20.594], [1.862, 9.052, 22.498], [6.969, 7.797, 20.272], [3.703, 5.167, 20.654], [1.862, 7.58, 23.887], [3.592, -0.08, 20.617], [3.777, 3.921, 18.984], [8.864, 3.807, 22.501], [8.848, -0.016, 18.695], [10.524, 7.688, 20.342], [5.513, 2.7, 18.713], [7.056, 9.321, 18.764], [5.371, 1.081, 22.306], [8.863, 6.335, 22.301], [3.61, 8.728, 24.317], [7.072, -0.061, 20.56], [1.87, 8.12, 18.798], [3.87, 3.431, 16.809], [7.113, 3.884, 19.184], [1.863, 2.333, 23.892], [8.74, 6.683, 20.236], [5.363, 7.581, 23.89], [10.672, 5.189, 20.492], [2.354, 5.444, 18.552], [10.615, 4.919, 22.784], [3.614, 6.286, 24.259], [1.868, 6.329, 22.301], [10.612, 8.73, 24.314], [3.613, 10.166, 22.789], [10.539, 9.141, 18.882], [7.112, 6.289, 24.258], [7.114, 8.73, 24.316], [8.864, 1.087, 22.306], [1.797, 1.417, 20.227], [1.865, 3.8, 22.497], [5.859, 9.938, 14.429], [3.614, 3.48, 24.314], [3.614, 4.918, 22.784], [8.862, 7.585, 23.886], [5.365, 2.335, 23.888], [3.616, 1.038, 24.258], [8.882, 1.326, 20.186], [1.859, 1.08, 22.309], [3.696, 7.721, 20.392], [8.619, 5.344, 18.73], [7.114, 10.172, 22.791], [10.454, 3.992, 18.866], [10.642, -0.044, 20.622], [5.494, 5.199, 18.616], [8.864, 2.334, 23.893], [5.278, 0.015, 18.625], [10.556, 5.046, 17.107], [7.118, 1.04, 24.266], [10.579, 2.485, 20.385], [8.799, 2.81, 18.631], [1.908, 6.614, 20.15], [8.718, 7.984, 18.605], [2.776, 1.306, 16.799], [1.462, 2.241, 13.358], [7.371, 6.405, 12.902], [2.098, 4.783, 16.428], [4.671, 7.973, 15.853], [10.571, 8.557, 16.944], [5.237, 7.967, 18.26], [8.566, 9.86, 14.106], [7.156, 7.682, 14.84], [9.024, 6.715, 16.673], [3.812, 3.616, 13.764], [10.355, 7.199, 14.672], [3.364, 6.01, 13.384], [1.838, 2.912, 18.579], [5.346, 4.356, 15.326], [3.932, 5.911, 15.754], [7.755, 4.523, 15.613], [5.459, 5.91, 13.702], [1.306, 8.91, 15.271]]}, "notes_on_the_results": {"known_limit": "Where our DFT code holds a lanthanide's 4f shell in the core, it uses pslibrary's PAW files with an added f projector. That projector was set by agreement with VASP, so a repeat in VASP isn't wholly independent. "}, "run_times": ["melt and quench of 2 cells with the learned potential PET-MAD, 64 runs (164 atoms): 2,496 to 7,906 s each on 4 vCPUs (AMD EPYC, Intel Xeon).", "r²SCAN relaxation in our DFT code, 128 runs (164 atoms): 144 to 1,318 s each on 16 vCPUs (AMD EPYC, Intel Xeon).", "HSE06 single point in our DFT code, 4 runs (164 atoms): 440 to 667 s each on 16 vCPUs (AMD EPYC)."]}